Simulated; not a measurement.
{"formula": "Sc6PuO12", "space_group": "R-3", "property": "band gap", "method": {"name": "HSE06, without phonons or spin–orbit coupling", "program": "dft", "known_error": "We have no test on such magnets, and in our tests on four magnetic dioxides of actinides HSE06 missed the measured gap by 0.3 eV on average."}, "notes": ["Spin–orbit coupling, which is left out, splits a partly filled f shell, and may change this gap markedly.", "Coordinates of k are in the reciprocal axes of the conventional cell.", "The remaining notes are on the crystal's structure and ground state.", "A partly filled 5f shell has several states in r²SCAN, and a calculation can end in one that is up to 0.1 eV per atom above the lowest, with another gap and another ranking of the magnetic orders.", "r²SCAN puts the filled 5f levels of plutonium too high and the empty ones too low, so the real gap may be much wider than r²SCAN's, as it was by 1.5 to 2 eV in our tests of three dioxides.", "r²SCAN can choose the wrong magnetic order, or give one to a crystal that really has none."], "caution": "The crystal's structure or ground state is in some doubt; see the notes after the results.", "values": {"band_gap_eV": 2.8, "gap_type": "direct", "valence_top_at": "zone-boundary point k = (0, 1, 0.5)", "conduction_bottom_at": "zone-boundary point k = (0, 1, 0.5)", "least_direct_gap_eV": 2.8, "band_gap_with_spin_orbit_eV": null}, "structure": {"cell": {"a": 9.394, "c": 8.795}, "sites": [["Sc", "18f", 0.0294, 0.246, 0.6367], ["Pu", "3a", 0, 0, 0], ["O", "18f", 0.023, 0.1967, 0.8787], ["O", "18f", 0.0234, 0.2143, 0.3929]], "relaxed_in": "r²SCAN", "starting_structure": "a calculated one from the Alexandria database"}, "ground_state": {"method": "r²SCAN", "program": "dft", "energy_above_hull_meV_per_atom": 17, "band_gap_eV": 0.96, "band_gap_with_spin_orbit_eV": 0.89, "magnetic_order": "ferromagnetic", "kind_of_order_is_decided_in_this_method": false}, "notes_on_the_results": {"notes": ["Both edges belong to the majority spin.", "HSE06 with spin–orbit coupling isn't set up here for magnets. The change that the coupling makes in r²SCAN would leave a gap of 2.73 eV, but what it does to this partly filled shell there needn't hold in HSE06.", "The remaining notes are on the crystal's structure and ground state.", "The ground state's moments on plutonium are the spins alone, without the orbital moments that spin–orbit coupling brings. The real moments on plutonium, and their order, may be quite different, or they may vanish.", "The magnetic order is undecided, since the lowest states are too close to rank with confidence.", "A distortion to a lower symmetry strains the crystal by up to 0.6% and shifts atoms by up to 0.03 Å, which is averaged out in the structure that is given."]}, "run_times": {"this_property": ["HSE06 single point with band energies, 2 runs (19 atoms, 36 k-points, bands at 9 k-points, spin-polarised): 6.5 to 8.6 min each on 16 vCPUs.", "PBEsol+U single point, 2 runs (19 atoms, 18 k-points, spin-polarised): 16 to 24 s each on 4 vCPUs (Intel Xeon).", "PBEsol+U search for the lowest filling of the orbitals (19 atoms, 18 k-points, spin-polarised, light settings): 99 s on 4 vCPUs (Intel Xeon).", "Together these used 4.2 vCPU-hours."]}}